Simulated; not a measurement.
{"guest": "Nb", "face": "CsCl-type RuSi(110)", "about": "Nb in place of Si, from the face inwards. That bears on whether it gathers at the face of a growing film of RuSi, or is buried in it. The face was cut from the crystal with a = 2.93 Å, with Ru and Si outermost.", "method": "Plane-wave PAW DFT in VASP 6.6.1, with its usual datasets at 450 eV. rev-vdW-DF2 made the structures, from the proposals of the learned potential PET-MAD. RPBE, BEEF-vdW and r²SCAN+rVV10 are single points on those, with all lengths scaled to each one's own lattice. The face is an ideal one, in a small cell with no other defect, and energies are electronic unless they say otherwise. The slab is Ru36Si36, 10.4 Å thick with its lowest 24 atoms held, in a cell of 0.73 nm² by 23.9 Å. Its k-mesh is 3×3 for structures and 4×4 shifted for energies, which are extrapolated from a Gaussian smearing of 0.2 eV, and have a dipole correction. The slab's runs have no spin, and each state was tested for a magnet from one start in rev-vdW-DF2. Against rev-vdW-DF2's, lengths are +0.6% in RPBE, +0.3% in BEEF-vdW, -0.6% in r²SCAN+rVV10. The guest is counted from solid Nb, and the atom that it replaces from solid Si, which needn't be in equilibrium with this compound.", "search": "One Si atom was replaced in each of 3 of its planes. At each site, PET-MAD relaxed 32 starts up to 1.5 Å off the site, and DFT the lowest one or two that stayed within 2.4 Å of it and left the other atoms on theirs. Any structure in which whole planes of the film had slid was set aside, even if lower, since these values are for the unfaulted film. The guest may be lower between the atoms, on top of the face, or where a neighbour has filled the site, none of which is sought here, and nor is any barrier.", "known_errors": ["Our check against measurements, mostly quoted ones, had only lone atoms in pure metals, with no halogen and only two on a lattice site. It added the interstitials' zero-point energies. For the deepest H's energy against the enthalpy of solution in the bulk, in 14 cases (H), rev-vdW-DF2 was off by a mean 0.11 eV (24% of their mean size), and by 21% in the changes between them, which met our mark. The first figure is 42% in RPBE, 52% in BEEF-vdW and 23% in r²SCAN+rVV10. For the face's state against the deepest, beside the enthalpy of segregation, in 15 cases (C, S, Si and H), rev-vdW-DF2 was off by a mean 0.29 eV (23% of their mean size), and by 56% in the changes between them, which missed our mark. The first figure is 25% in RPBE, 25% in BEEF-vdW and 30% in r²SCAN+rVV10. Those on a lattice site were off by 0.70 eV (50%) and 0.75 eV (79%), against measurements that we had marked beforehand as weak.", "In random samples, the differences between a case's states and tops moved by a mean 0.01 eV (1% of their mean size) and at most 0.10 eV, in 174 cases, with two more k-points each way in rev-vdW-DF2. Lone atoms' formation energies then moved by a mean 0.01 eV (1% of their mean size) and at most 0.14 eV, in 171 cases. The Bader charges' grid wasn't tested.", "Our DFT code, a second code with its own datasets, differed on the energies between states and tops by a mean 0.02 eV (1% of their mean size) and at most 0.14 eV, in 122 cases, and in r²SCAN+rVV10 by a mean 0.02 eV (1% of their mean size) and at most 0.15 eV, in 122 cases. It didn't repeat the formation energies.", "On lattice sites, a larger slab moved those differences in rev-vdW-DF2 by a mean 0.11 eV (13% of their mean size) and at most 0.53 eV, in 18 cases, and the formation energies by a mean 0.09 eV (5% of their mean size) and at most 0.59 eV, in 20 cases.", "Between the atoms, a larger slab moved those differences in rev-vdW-DF2 by a mean 0.08 eV (4% of their mean size) and at most 0.37 eV, in 9 cases, and the formation energies by a mean 0.05 eV (4% of their mean size) and at most 0.20 eV, in 9 cases.", "With three times the starts, on the same potential, 1 of 119 states and 1 of 15 tops were new or over 0.05 eV lower."], "sites": [{"site_under_the_outermost_atoms_Å": 0.0, "the_guest_lies": "in the site", "formation_energy_eV": {"rev-vdW-DF2": 0.52, "RPBE": 0.51, "BEEF-vdW": 0.54, "r²SCAN+rVV10": 0.48, "range": "0.06 eV, 12% of their mean size", "signs": "agree"}, "energy_over_that_at_4.2_Å_eV": {"rev-vdW-DF2": -0.03, "RPBE": -0.08, "BEEF-vdW": -0.07, "r²SCAN+rVV10": -0.09, "range": "0.06 eV, of values near zero", "signs": "too near zero to tell"}, "in_rev-vdW-DF2": {"move_off_the_site_Å": 0.11, "height_over_the_clean_face's_outermost_atoms_Å": 0.11, "nearest_neighbours_Å": {"Ru": [2.64, 2.64, 2.65, 2.65, 2.7, 2.7], "Si": [2.86, 2.86, 3.01, 3.01]}, "bader_charge_e": 1.14, "largest_move_of_a_film_atom_Å": 0.13, "it_and_its_neighbours_Å": "Nb 0.00 0.00 0.11; Ru -1.49 -2.16 -0.18; Ru 1.49 2.16 -0.18; Ru -2.55 0.68 -0.17; Ru 2.55 -0.69 -0.17; Ru -0.50 1.38 -2.17; Ru 0.50 -1.38 -2.17; Si 0.98 -2.69 0.10; Si -0.98 2.69 0.10; Si 1.96 0.70 -2.07; Si -1.96 -0.70 -2.07"}}, {"site_under_the_outermost_atoms_Å": 2.1, "the_guest_lies": "in the site", "formation_energy_eV": {"rev-vdW-DF2": 0.21, "RPBE": 0.25, "BEEF-vdW": 0.26, "r²SCAN+rVV10": 0.2, "range": "0.06 eV, 26% of their mean size", "signs": "agree"}, "energy_over_that_at_4.2_Å_eV": {"rev-vdW-DF2": -0.33, "RPBE": -0.35, "BEEF-vdW": -0.35, "r²SCAN+rVV10": -0.37, "range": "0.04 eV, 11% of their mean size", "signs": "agree"}, "in_rev-vdW-DF2": {"move_off_the_site_Å": 0.07, "height_over_the_clean_face's_outermost_atoms_Å": -2.04, "nearest_neighbours_Å": {"Ru": [2.51, 2.51, 2.6, 2.6, 2.61, 2.61, 2.69, 2.69], "Si": [2.91, 2.91, 2.93, 2.93, 2.98, 2.98]}, "bader_charge_e": 1.32, "largest_move_of_a_film_atom_Å": 0.14, "it_and_its_neighbours_Å": "Nb 0.00 0.00 -2.04; Ru -0.52 1.45 -0.05; Ru 0.52 -1.45 -0.05; Ru 1.49 2.12 -2.19; Ru -1.49 -2.12 -2.19; Ru 2.51 -0.70 -2.18; Ru -2.51 0.70 -2.18; Ru -0.50 1.41 -4.27; Ru 0.50 -1.41 -4.27; Si -1.94 -0.68 0.03; Si 1.94 0.68 0.03; Si 0.98 -2.76 -2.09; Si -0.98 2.76 -2.09; Si -1.94 -0.68 -4.19; Si 1.94 0.68 -4.19"}}, {"site_under_the_outermost_atoms_Å": 4.2, "the_guest_lies": "in the site", "formation_energy_eV": {"rev-vdW-DF2": 0.54, "RPBE": 0.6, "BEEF-vdW": 0.61, "r²SCAN+rVV10": 0.57, "range": "0.07 eV, 12% of their mean size", "signs": "agree"}, "in_rev-vdW-DF2": {"move_off_the_site_Å": 0.06, "height_over_the_clean_face's_outermost_atoms_Å": -4.16, "nearest_neighbours_Å": {"Ru": [2.55, 2.55, 2.6, 2.6, 2.6, 2.6, 2.64, 2.64], "Si": [2.93, 2.93, 2.95, 2.95, 2.96, 2.96]}, "bader_charge_e": 1.3, "largest_move_of_a_film_atom_Å": 0.12, "it_and_its_neighbours_Å": "Nb 0.00 0.00 -4.16; Ru -0.51 1.43 -2.11; Ru 0.51 -1.44 -2.11; Ru -1.50 -2.12 -4.23; Ru 1.50 2.12 -4.23; Ru 2.50 -0.71 -4.23; Ru -2.50 0.71 -4.22; Ru 0.50 -1.41 -6.34; Ru -0.50 1.41 -6.33; Si -0.98 2.76 -4.19; Si 0.98 -2.76 -4.19; Si 1.95 0.69 -2.06; Si -1.95 -0.69 -2.06; Si -1.95 -0.68 -6.28; Si 1.95 0.69 -6.28"}}], "run_times": ["rev-vdW-DF2 single points on a crystal at several volumes in VASP, 3 runs (1 to 2 atoms): 370 to 395 s each on 16 vCPUs (AMD EPYC).", "RPBE single points on a crystal at several volumes in VASP, 3 runs (1 to 2 atoms): 23 to 31 s each on 16 vCPUs (AMD EPYC, Intel Xeon).", "BEEF-vdW single points on a crystal at several volumes in VASP, 3 runs (1 to 2 atoms): 380 to 431 s each on 16 vCPUs (AMD EPYC).", "r²SCAN+rVV10 single points on a crystal at several volumes in VASP, 3 runs (1 to 2 atoms): 89 to 367 s each on 16 vCPUs (AMD EPYC).", "a search with the learned potential PET-MAD, 4 runs (72 atoms): 60 to 75 s each on 16 vCPUs (AMD EPYC).", "rev-vdW-DF2 relaxation of a slab in VASP, with the learned potential PET-MAD choosing the steps, 5 runs (72 atoms): 690 to 1,456 s each on 16 vCPUs (AMD EPYC, Intel Xeon).", "rev-vdW-DF2 single point on a slab in VASP, with Bader's charges by critic2, 4 runs (72 atoms): 517 to 995 s each on 16 vCPUs (AMD EPYC, Intel Xeon).", "RPBE, BEEF-vdW and r²SCAN+rVV10 single points on a slab in VASP, 4 runs (72 atoms): 2,927 to 4,203 s each on 16 vCPUs (AMD EPYC).", "rev-vdW-DF2 test for spin in VASP, 4 runs (72 atoms): 1,400 to 6,202 s each on 16 vCPUs (AMD EPYC)."]}